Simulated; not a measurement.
{"formula": "La3YFe4O12", "space_group": "Pm", "property": "electric field gradients and quadrupole couplings", "method": {"name": "r²SCAN+U (U = 2.5 eV on Fe)", "program": "dft", "known_error": "In our tests on 74 crystals, none a known magnet or with a U, 83 quadrupole couplings lay typically 10% from the measured ones, but small ones can be far off, and in four salts with nearly degenerate d orbitals Fe's Mössbauer splittings were mostly 1.6 to 3 times too large."}, "notes": ["The gradients are for atoms at rest. Vzz is the tensor's principal value of largest size. A coupling is the size of eQVzz/h, for the isotope's tabulated quadrupole moment Q (Stone, IAEA, INDC(NDS)-0833, 2021). A site's number counts its element's sites in the structure's order.", "The gradients are those of the magnetic state, whose order, uneven filling of the orbitals or slight distortion can give a site a gradient or an asymmetry that the structure's symmetry forbids. Where it makes a site's atoms differ, the largest is given. An NQR line leaves out the hyperfine field of that order, which would split it.", "The remaining notes are on the crystal's structure and ground state.", "In our tests on oxides, the gap in r²SCAN with a U missed measured ones by 0.5 eV on average, and was about as often too wide as too narrow.", "r²SCAN+U can choose the wrong magnetic order, or give one to a crystal that really has none."], "structure": {"cell": {"a": 5.491, "b": 7.82, "c": 5.6, "beta": 90.28}, "sites": [["La", "1a", 0, 0, 0], ["La", "1a", 0.482, 0, 0.4927], ["La", "1b", 0.5008, 0.5, 0.5758], ["Y", "1b", 0.9776, 0.5, 0.0934], ["Fe", "2c", 0.4905, 0.2543, 0.0345], ["Fe", "2c", 0.9941, 0.2531, 0.539], ["O", "1a", 0.5683, 0, 0.0482], ["O", "1a", 0.9138, 0, 0.5571], ["O", "1b", 0.0713, 0.5, 0.497], ["O", "1b", 0.3842, 0.5, 0.0163], ["O", "2c", 0.2043, 0.2092, 0.2464], ["O", "2c", 0.2879, 0.21, 0.741], ["O", "2c", 0.7092, 0.2965, 0.3187], ["O", "2c", 0.7917, 0.305, 0.8344]], "relaxed_in": "r²SCAN+U (U = 2.5 eV on Fe)", "starting_structure": "a guess, made by putting other elements into another crystal's structure, and relaxing or resizing it with learned potentials"}, "values": {"sites": {"La1": {"Vzz_1e21_V_per_m2": -12.7, "asymmetry": 0.54, "Vzz_axis": "at 46° to its shortest bond (to O)", "isotope": "139La", "quadrupole_coupling_size_MHz": 63.3, "highest_NQR_line_MHz": 13.2}, "La2": {"Vzz_1e21_V_per_m2": -10.1, "asymmetry": 0.31, "Vzz_axis": "at 49° to its shortest bond (to O)", "isotope": "139La", "quadrupole_coupling_size_MHz": 50.1, "highest_NQR_line_MHz": 10.6}, "La3": {"Vzz_1e21_V_per_m2": -10.7, "asymmetry": 0.32, "Vzz_axis": "at 45° to its shortest bond (to O)", "isotope": "139La", "quadrupole_coupling_size_MHz": 53.4, "highest_NQR_line_MHz": 11.3}, "Y": {"Vzz_1e21_V_per_m2": -7.21, "asymmetry": 0.21}, "Fe1": {"Vzz_1e21_V_per_m2": -0.54, "asymmetry": 0.27}, "Fe2": {"Vzz_1e21_V_per_m2": -1.31, "asymmetry": 0.72}, "O1": {"Vzz_1e21_V_per_m2": 4.27, "asymmetry": 0.27, "isotope": "17O", "quadrupole_coupling_size_MHz": 2.64, "highest_NQR_line_MHz": 0.782}, "O2": {"Vzz_1e21_V_per_m2": 4.31, "asymmetry": 0.22, "isotope": "17O", "quadrupole_coupling_size_MHz": 2.66, "highest_NQR_line_MHz": 0.792}, "O3": {"Vzz_1e21_V_per_m2": 4.33, "asymmetry": 0.23, "isotope": "17O", "quadrupole_coupling_size_MHz": 2.68, "highest_NQR_line_MHz": 0.796}, "O4": {"Vzz_1e21_V_per_m2": 3.56, "asymmetry": 0.2, "isotope": "17O", "quadrupole_coupling_size_MHz": 2.2, "highest_NQR_line_MHz": 0.656}, "O5": {"Vzz_1e21_V_per_m2": 4.08, "asymmetry": 0.56, "isotope": "17O", "quadrupole_coupling_size_MHz": 2.53, "highest_NQR_line_MHz": 0.72}, "O6": {"Vzz_1e21_V_per_m2": 4.11, "asymmetry": 0.66, "isotope": "17O", "quadrupole_coupling_size_MHz": 2.55, "highest_NQR_line_MHz": 0.713}, "O7": {"Vzz_1e21_V_per_m2": 3.98, "asymmetry": 0.66, "isotope": "17O", "quadrupole_coupling_size_MHz": 2.46, "highest_NQR_line_MHz": 0.688}, "O8": {"Vzz_1e21_V_per_m2": 3.85, "asymmetry": 0.11, "isotope": "17O", "quadrupole_coupling_size_MHz": 2.38, "highest_NQR_line_MHz": 0.713}}}, "ground_state": {"method": "r²SCAN+U", "program": "dft", "energy_above_hull_meV_per_atom": 12, "magnetic_order": "antiferromagnetic"}, "run_times": {"this_property": ["r²SCAN+U single point with electric field gradients (20 atoms, 150 k-points, spin-polarised): 58 s on 16 vCPUs (AMD EPYC)."]}}